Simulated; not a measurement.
{"formula": "AgPdSn2F11", "space_group": "C2/m", "property": "orbital make-up of the electronic states", "method": {"name": "r²SCAN, with Löwdin's projections of the states", "program": "our DFT code", "known_error": "In our tests on 61 crystals, our DFT code and VASP agreed within 0.05 eV on a centre and 1 point on a share nine times in ten, but another choice of orbitals often changes a share by 10 to 60% of itself, and typically moves a centre by 0.1 eV, or by 0.3 for an early metal's d and 0.7 for a metal's p."}, "notes": ["Our DFT code projects the states on free atoms' orbitals, made orthogonal by Löwdin's method, and our own script averages over energy, so counts and shares are approximate.", "A shell's centre is the mean energy of the middle 80% of its filled states, over all its element's atoms, and its marks are the means around their 10% and 90% points. Its count includes its share of the bonds, so a formally empty shell has one too.", "What a shell has below the lowest energy that is counted, as in the 2s bands of N, O and F, is left out, so its count can be short.", "Energies are from the valence-band top, and states are counted down to −12 eV, or −17 for Sn 5s. A shell may have gaps between its marks, so its centre is a mean and needn't be a level. Weight in a distant band can pull a mark far out, and the centre too.", "The shares of the highest filled and the lowest empty state are means over any states that are degenerate with them. Those within 0.3 eV can differ, since a flatter band nearby can outweigh that state.", "The rest of the states lies in shells that aren't named, such as most elements' outer s, or in no orbital, as between the atoms. Most metals' empty p shells aren't projected on, so their neighbours' counts and shares take in part of that weight.", "These states are calculated without spin–orbit coupling, which would split Sn 5p.", "The remaining notes are on the crystal's structure and ground state.", "r²SCAN can choose the wrong magnetic order, or give one to a crystal that really has none."], "caution": "The crystal's structure or ground state is in some doubt; see the notes after the results.", "values": {"filled_shells": {"Ag 4d": {"electrons_per_atom": 9.9, "centre_eV": -0.74, "lower_mark_eV": -2.0, "upper_mark_eV": -0.2}, "Pd 4d": {"electrons_per_atom": 8.2, "centre_eV": -2.6, "lower_mark_eV": -5.8, "upper_mark_eV": -1.5}, "Sn 5s": {"electrons_per_atom": 0.5, "centre_eV": -8.85, "lower_mark_eV": -9.4, "upper_mark_eV": -5.9}, "Sn 5p": {"electrons_per_atom": 0.6, "centre_eV": -6.4, "lower_mark_eV": -7.4, "upper_mark_eV": -4.2}, "F 2p": {"electrons_per_atom": 5.6, "centre_eV": -4.69, "lower_mark_eV": -7.0, "upper_mark_eV": -3.4}}, "shares_within_0.3_eV_of_the_valence_band_top_percent": {"Ag 4d": 84, "F 2p": 12, "Sn 5s": 1, "Pd 4d": 1, "the rest": 2}, "shares_within_0.3_eV_of_the_conduction_band_bottom_percent": {"Pd 4d": 75, "F 2p": 14, "Sn 5s": 4, "Ag 4d": 1, "Sn 5p": 1, "the rest": 5}, "shares_of_the_highest_filled_state_percent": {"Ag 4d": 82, "F 2p": 15, "Sn 5s": 1, "the rest": 2}, "shares_of_the_lowest_empty_state_percent": {"Pd 4d": 73, "F 2p": 13, "Sn 5s": 6, "Ag 4d": 2, "Sn 5p": 1, "the rest": 6}}, "structure": {"cell": {"a": 9.207, "b": 6.917, "c": 7.738, "beta": 114.21}, "sites": [["Ag", "2a", 0, 0, 0], ["Pd", "2c", 0, 0, 0.5], ["Sn", "4i", 0.491, 0, 0.7629], ["F", "2d", 0, 0.5, 0.5], ["F", "4g", 0, 0.336, 0], ["F", "4i", 0.2587, 0, 0.666], ["F", "4i", 0.2802, 0, 0.1246], ["F", "8j", 0.0234, 0.215, 0.3084]], "relaxed_in": "r²SCAN", "starting_structure": "a calculated one from the Open Quantum Materials Database"}, "ground_state": {"method": "r²SCAN", "program": "our DFT code", "energy_above_hull_meV_per_atom": 23, "magnetic_order": "antiferromagnetic"}, "notes_on_the_results": {"notes": ["The remaining notes are on the crystal's structure and ground state.", "Without a U, the gap in r²SCAN of a compound with moments on an open d shell can be several times too narrow."]}, "run_times": {"this_property": ["Our DFT code, r²SCAN single point with density of states (30 atoms, 100 k-points, 486-point k-mesh for the density of states, spin-polarised): 91 s on 16 vCPUs (AMD EPYC)."]}}